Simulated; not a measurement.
{"formula": "AgCrF6", "space_group": "P-1", "property": "orbital make-up of the electronic states", "method": {"name": "r²SCAN+U (U = 1 eV on Cr), with Löwdin's projections of the states", "program": "our DFT code", "known_error": "In our tests on eleven compounds of Cr to Ni, VASP's U, which acts on other orbitals than our DFT code's, gave the d states 1 to 9 points more of the valence edge, in one made the lowest empty state another band's, and moved the d states' centre up by up to 0.4 eV and the anion's p down by up to 0.6 in the five where those were compared, while another choice of orbitals often changes a share by 10 to 60% of itself."}, "notes": ["Our DFT code projects the states on free atoms' orbitals, made orthogonal by Löwdin's method, and our own script averages over energy, so counts and shares are approximate.", "A shell's centre is the mean energy of the middle 80% of its filled states, over all its element's atoms, and its marks are the means around their 10% and 90% points. Its count includes its share of the bonds, so a formally empty shell has one too.", "What a shell has below the lowest energy that is counted, as in the 2s bands of N, O and F, is left out, so its count can be short.", "Energies are from the valence-band top, and states are counted down to −12 eV. A shell may have gaps between its marks, so its centre is a mean and needn't be a level. Weight in a distant band can pull a mark far out, and the centre too.", "The U lowers the filled states of the shell that it acts on and raises the empty ones, so these figures depend on its size.", "The shares of the highest filled and the lowest empty state are means over any states that are degenerate with them. Those within 0.3 eV can differ, since a flatter band nearby can outweigh that state.", "The rest of the states lies in shells that aren't named, such as most elements' outer s, or in no orbital, as between the atoms. Most metals' empty p shells aren't projected on, so their neighbours' counts and shares take in part of that weight.", "The remaining notes are on the crystal's structure and ground state.", "r²SCAN+U can choose the wrong magnetic order, or give one to a crystal that really has none."], "caution": "The crystal's structure or ground state is in some doubt; see the notes after the results.", "structure": {"cell": {"a": 4.903, "b": 5.095, "c": 5.399, "alpha": 64.86, "beta": 88.52, "gamma": 60.37}, "sites": [["Ag", "1a", 0, 0, 0], ["Cr", "1f", 0.5, 0, 0.5], ["F", "2i", 0.1278, 0.1432, 0.2808], ["F", "2i", 0.2645, 0.1644, 0.7346], ["F", "2i", 0.4522, 0.4058, 0.287]], "relaxed_in": "r²SCAN+U (U = 1 eV on Cr)", "starting_structure": "a calculated one, made by putting other elements into a structure from the Materials Project or the Crystallography Open Database and relaxing it with the learned potential PET-OMat"}, "values": {"filled_shells": {"Ag 4d": {"electrons_per_atom": 9.3, "centre_eV": -2.25, "lower_mark_eV": -5.0, "upper_mark_eV": -0.7}, "Cr 3d": {"electrons_per_atom": 3.7, "centre_eV": -3.47, "lower_mark_eV": -5.6, "upper_mark_eV": -0.2}, "F 2p": {"electrons_per_atom": 5.5, "centre_eV": -3.4, "lower_mark_eV": -5.3, "upper_mark_eV": -1.5}}, "shares_within_0.3_eV_of_the_valence_band_top_percent": {"F 2p": 40, "Cr 3d": 40, "Ag 4d": 16, "the rest": 4}, "shares_within_0.3_eV_of_the_conduction_band_bottom_percent": {"Ag 4d": 47, "F 2p": 33, "Cr 3d": 17, "the rest": 4}, "shares_of_the_highest_filled_state_percent": {"F 2p": 40, "Cr 3d": 38, "Ag 4d": 17, "the rest": 4}, "shares_of_the_lowest_empty_state_percent": {"Ag 4d": 42, "F 2p": 30, "Cr 3d": 24, "the rest": 4}, "other_spins_edge_below_the_valence_band_top_eV": 0.4, "other_spins_edge_above_the_conduction_band_bottom_eV": 1.8, "top_and_bottom_have_opposite_spins": false}, "ground_state": {"method": "r²SCAN+U", "program": "our DFT code", "energy_above_hull_meV_per_atom": 0, "magnetic_order": "ferrimagnetic"}, "notes_on_the_results": {"notes": ["The remaining notes are on the crystal's structure and ground state.", "The electrons with a U may settle in several states, and this is the lowest that a search found in this cell.", "The crystal has moments on Ag, which has no U, and in our tests on such compounds the gap in r²SCAN+U was typically a third of HSE06's."]}, "run_times": {"this_property": ["Our DFT code, r²SCAN+U single point with density of states (8 atoms, 336 k-points, 2,184-point k-mesh for the density of states, spin-polarised): 50 s on 16 vCPUs (AMD EPYC)."]}}